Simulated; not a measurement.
{"formula": "Nb3Se5Cl7", "space_group": "P2_1/m", "property": "the band gap in LAK, TASK, mTASK or HLE17, semilocal stand-ins for a hybrid", "method": {"name": "a meta-GGA made for gaps, starting from the crystal as relaxed in r²SCAN+rVV10", "program": "VASP 6.6.1", "settings": {"functional": "TASK"}, "run_in": "TASK", "in_general": "Each meta-GGA is self-consistent on the ground state's structure and magnetic order, without spin–orbit coupling. Against measured gaps, our mean signed errors for s–p semiconductors and for insulators over 4.5 eV were: TASK +0.1 and −0.5 eV, mTASK +0.4 and +0.5, LAK −0.2 and −2.4, HLE17 −0.3 and −1.7, and r²SCAN −0.6 and −2.5. All were low for oxides with empty d shells, and TASK averaged −0.7 in oxides and fluorides. VASP gives the levels, and our own scripts find the band edges. Any check in GPAW calls Libxc through a wrapper of our own for LAK and HLE17, and makes some of its PAW files afresh."}, "structure": {"cell": {"a": 7.62, "b": 12.661, "c": 8.093, "beta": 106.88}, "sites": [["Nb", "2e", 0.0958, 0.25, 0.018], ["Nb", "4f", 0.4769, 0.1096, 0.4405], ["Se", "2e", 0.0719, 0.25, 0.7322], ["Se", "4f", 0.2112, 0.5298, 0.3728], ["Se", "4f", 0.3131, 0.026, 0.6548], ["Cl", "2e", 0.2103, 0.25, 0.3713], ["Cl", "2e", 0.5547, 0.25, 0.6833], ["Cl", "2e", 0.6754, 0.25, 0.3525], ["Cl", "4f", 0.1078, 0.6171, 0.9613], ["Cl", "4f", 0.3526, 0.1169, 0.0984]], "relaxed_in": "r²SCAN+rVV10", "starting_structure": "a measured one from the Crystallography Open Database"}, "values": {"band_gap_in_TASK_in_eV": 1.59, "excess_of_the_least_direct_gap_over_the_band_gap_in_TASK_in_eV": 0.03}, "notes_on_the_results": {"notes": ["Band gap in TASK, by VASP, on the structure that r²SCAN+rVV10 gave: 1.59 eV, indirect, from the zone-boundary point k = (0.5, 0, 0) to the zone-boundary point k = (0, 0, 0.5). The least direct gap is 1.62 eV, at the zone-boundary point k = (0.5, 0, 0). Here k is in the reciprocal axes of the conventional cell.", "Band gap in r²SCAN+rVV10 itself, by our DFT code in the ground state: 1.25 eV, indirect, from the zone-boundary point k = (0.5, 0, 0) to the zone-boundary point k = (0, 0, 0.5)."]}, "run_times": {"this_calculation": ["VASP, TASK ground state and band-edge search (30 atoms, 12 k-points): 54 min on 16 vCPUs (Intel Xeon)."]}}